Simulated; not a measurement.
{"series": "S, at the vacancy that O216 leaves in a stack of amorphous Al₂O₃ on amorphous InGa₃Zn₂O₈, and in stacks made from the same glass, by the channel's share of In among In and Ga", "what_changes": "the channel's share of In among In and Ga, and with it the glass's own bonds and built-in field, as it rearranged when its cations were replaced. So a change between members is partly an accident of this small cell, and needn't have the sign of the mean over a film", "about": "These values are gathered from the members' own records, and the series may have further members that aren't given here. A pair of members is compared in the methods that have both. The methods disagree on it if two put it in opposite orders, each by more than any stated margin, and it's otherwise too close to tell if one is within that margin. Signs are counted likewise. A percentage is null where the mean size is within the margin. Agreement between methods doesn't show that they're right.", "quantities": [{"quantity": "the binding energy against the free atoms or radicals, in eV, with the Fermi level at mid-gap in the material that each member names"}, {"quantity": "the energy that passivation takes up, in eV, with atoms exchanged with their elements and the Fermi level at mid-gap in the material that each member names"}, {"quantity": "the level +6/+5 with the passivant, in eV over the valence edge of the material that each member names", "methods_and_checks": ["Plane-wave PAW DFT, with waves that fade out about a cutoff of 510 eV and end at 561, the one k-point (¼, ¼, ¼) and 0.01 eV of Gaussian smearing. The meta-GGA r²SCAN and the screened hybrid HSE06 each relaxed all the atoms, at a fixed lattice. The learned potential PET-MAD proposed the forms. Each defect is in its lowest held charge, and a group such as OH is whole unless a note says otherwise. A layer's band edges are calculated apart, in the same functional on a k-mesh, and lined up by the potential at its inner atoms. They are the bulk material's, and lack a thin layer's confinement, though a monolayer's are those of the lone sheet. A crystal's have r²SCAN's shift from spin–orbit coupling, which nothing else has, and a glass's lie in the tails of its bands. Against 10 measured activation energies of H₂'s reaction with dangling bonds and of the H's loss, with zero-point terms, HSE06 was 0.35 eV off on average (16% of their size). That missed our marks, but beat predicting no change between like cases. The others' mean misses were: HISS 0.36 eV (17%), r²SCAN 0.39 eV (18%). At the Si and Ge of a channel, its barriers counted from H₂ in the gas were on average 0.33 eV too low (21%), and its energies to free an H atom 0.48 eV too high (18%). Some of the measured barriers count from H₂ dissolved in the oxide, which could move that first error by 0.1 eV (6%) either way. Those are all in Si, SiGe, SiC or SiO₂, and no other material's, passivant's or step's energy was checked. r²SCAN's anharmonic X–H stretches were on average 2.6% from 12 measured ones, some of them on free surfaces. That failed our check, as it did no better between like cases than predicting no change. Against 10 measured levels of dangling bonds at Si and SiC under SiO₂, HSE06 was 0.58 eV off on average (28% of the gap). That failed our check, as it did no better between like cases than predicting no change. On Si its +1/0 levels were on average 0.31 eV too low (28%), and its 0/−1 levels 0.13 eV too high (12%). On SiC those of a C adatom over a second-layer C, which may not be the measured centre, were 2.01 eV too high (62%). Against 46 measured levels of main-group defects in bulk crystals, placed in the middle of such stacks' channels, HSE06 gave a value for 43, and was 0.13 eV off on average (7% of the gap). That missed our marks, but beat predicting no change between like cases. Against 24 measured levels of transition metals placed likewise, HSE06 was 0.18 eV off on average (13% of the gap). That passed our check. Against 9 measured levels in insulators, which are less surely assigned, HSE06 gave a value for 7, and was 0.54 eV off on average (8% of the insulator's calculated gap), mostly too low. That missed our marks, but beat predicting no change between like cases. Against 36 measured valence offsets at insulators, HSE06 was 0.73 eV off on average (36% of their size), mostly too low. That missed our marks, but beat predicting no change between like cases. HSE06's isotropic hyperfine couplings were a median of 22% from 9 measured ones. That missed our marks, but beat predicting no change between like cases."], "members": [{"member": "25%: a vacancy of O, with amorphous InGa₃Zn₂O₈", "note": "In HSE06 these two charges are never the lowest together. In HSE06's charge +6 the passivant has left the vacancy's neighbours, and bonds only to O75, O112 and O266. The vacancy has itself moved or spread, so that charge's energies and levels include a rearrangement, which the bare defect's may lack. In HSE06's charge +5 the passivant has left the vacancy's neighbours, and bonds only to O75 and O112. That charge's energies and levels are those of the open vacancy with the passivant beside it. Bare: In charge +2 the atoms ended in different forms in HSE06 and r²SCAN, so part of their difference is one of structure. Bare: In HSE06's charge +2 the stack has rebonded well beyond the defect, and an atom over 5 Å away has moved by over 1 Å. Its energy and levels include that rearrangement. With the passivant: In HSE06 these atoms have left their sites in the clean stack, by up to 2.0 Å: in charge +6, O226; in charge +4, S271 and O75; in charge +3, +2 and +1, S271. The energies and levels of such a charge include that rearrangement. With the passivant: In charge +3 and +1 the atoms ended in different forms in HSE06 and r²SCAN, so part of their difference is one of structure. With the passivant: In HSE06 the far atoms' potential fits the model of charge +6 and +5 poorly, so its correction is less sure.", "HISS": 3.07, "TASK": 1.63}, {"member": "75%: a vacancy of O, with amorphous In₃GaZn₂O₈", "note": "In HSE06 these two charges are never the lowest together. In HSE06's charge +6 the passivant has left the vacancy's neighbours, and bonds only to O246, O85 and O193. That charge's energies and levels are those of the open vacancy with the passivant beside it. In HSE06's charge +5 the passivant has left the vacancy's neighbours, and bonds only to O85 and O246. That charge's energies and levels are those of the open vacancy with the passivant beside it. In HSE06's charge +4 the passivant has left the vacancy's neighbours, and bonds only to O85 and O112. That charge's energies and levels are those of the open vacancy with the passivant beside it. With the passivant: In HSE06 these atoms have left their sites in the clean stack, by up to 1.6 Å: in charge +6 and +5, Ga18; in charge +3 and +2, S271. The energies and levels of such a charge include that rearrangement. With the passivant: In charge +4 and +3 the atoms ended in different forms in HSE06 and r²SCAN, so part of their difference is one of structure. With the passivant: In HSE06's charge +6, +5 and +4 the stack has rebonded well beyond the defect, and an atom over 5 Å away has moved by over 1 Å. Its energy and levels include that rearrangement. With the passivant: In HSE06 the far atoms' potential fits the model of charge +6 and +3 poorly, so its correction is less sure."}]}, {"quantity": "the level +6/+4 with the passivant, in eV over the valence edge of the material that each member names", "methods_and_checks": [{"for": ["25%: a vacancy of O, with amorphous InGa₃Zn₂O₈", "75%: a vacancy of O, with amorphous In₃GaZn₂O₈"], "about": "Plane-wave PAW DFT, with waves that fade out about a cutoff of 510 eV and end at 561, the one k-point (¼, ¼, ¼) and 0.01 eV of Gaussian smearing. The meta-GGA r²SCAN and the screened hybrid HSE06 each relaxed all the atoms, at a fixed lattice. The learned potential PET-MAD proposed the forms. Each defect is in its lowest held charge, and a group such as OH is whole unless a note says otherwise. A layer's band edges are calculated apart, in the same functional on a k-mesh, and lined up by the potential at its inner atoms. They are the bulk material's, and lack a thin layer's confinement, though a monolayer's are those of the lone sheet. A crystal's have r²SCAN's shift from spin–orbit coupling, which nothing else has, and a glass's lie in the tails of its bands. Against 10 measured activation energies of H₂'s reaction with dangling bonds and of the H's loss, with zero-point terms, HSE06 was 0.35 eV off on average (16% of their size). That missed our marks, but beat predicting no change between like cases. The others' mean misses were: HISS 0.36 eV (17%), r²SCAN 0.39 eV (18%). At the Si and Ge of a channel, its barriers counted from H₂ in the gas were on average 0.33 eV too low (21%), and its energies to free an H atom 0.48 eV too high (18%). Some of the measured barriers count from H₂ dissolved in the oxide, which could move that first error by 0.1 eV (6%) either way. Those are all in Si, SiGe, SiC or SiO₂, and no other material's, passivant's or step's energy was checked. r²SCAN's anharmonic X–H stretches were on average 2.6% from 12 measured ones, some of them on free surfaces. That failed our check, as it did no better between like cases than predicting no change. Against 10 measured levels of dangling bonds at Si and SiC under SiO₂, HSE06 was 0.58 eV off on average (28% of the gap). That failed our check, as it did no better between like cases than predicting no change. On Si its +1/0 levels were on average 0.31 eV too low (28%), and its 0/−1 levels 0.13 eV too high (12%). On SiC those of a C adatom over a second-layer C, which may not be the measured centre, were 2.01 eV too high (62%). Against 46 measured levels of main-group defects in bulk crystals, placed in the middle of such stacks' channels, HSE06 gave a value for 43, and was 0.13 eV off on average (7% of the gap). That missed our marks, but beat predicting no change between like cases. Against 24 measured levels of transition metals placed likewise, HSE06 was 0.18 eV off on average (13% of the gap). That passed our check. Against 9 measured levels in insulators, which are less surely assigned, HSE06 gave a value for 7, and was 0.54 eV off on average (8% of the insulator's calculated gap), mostly too low. That missed our marks, but beat predicting no change between like cases. Against 36 measured valence offsets at insulators, HSE06 was 0.73 eV off on average (36% of their size), mostly too low. That missed our marks, but beat predicting no change between like cases. HSE06's isotropic hyperfine couplings were a median of 22% from 9 measured ones. That missed our marks, but beat predicting no change between like cases."}, {"for": ["50%: a vacancy of O, with amorphous InGaZnO₄"], "about": "Plane-wave PAW DFT, with waves that fade out about a cutoff of 510 eV and end at 561, the one k-point (¼, ¼, ¼) and 0.01 eV of Gaussian smearing. The meta-GGA r²SCAN and the screened hybrid HSE06 each relaxed all the atoms, at a fixed lattice. The learned potential PET-MAD proposed the forms. Each defect is in its lowest held charge, and a group such as OH is whole unless a note says otherwise. A layer's band edges are calculated apart, in the same functional on a k-mesh, and lined up by the potential at its inner atoms. They are the bulk material's, and lack a thin layer's confinement, though a monolayer's are those of the lone sheet. A crystal's have r²SCAN's shift from spin–orbit coupling, which nothing else has, and a glass's lie in the tails of its bands. Against 10 measured activation energies of H₂'s reaction with dangling bonds and of the H's loss, with zero-point terms, HSE06 was 0.35 eV off on average (16% of their size). That missed our marks, but beat predicting no change between like cases. The others' mean misses were: HISS 0.36 eV (17%), r²SCAN 0.39 eV (18%). At the Si and Ge of a channel, its barriers counted from H₂ in the gas were on average 0.33 eV too low (21%), and its energies to free an H atom 0.48 eV too high (18%). Some of the measured barriers count from H₂ dissolved in the oxide, which could move that first error by 0.1 eV (6%) either way. Those are all in Si, SiGe, SiC or SiO₂, and no other material's, passivant's or step's energy was checked. r²SCAN's anharmonic X–H stretches were on average 2.6% from 12 measured ones, some of them on free surfaces. That failed our check, as it did no better between like cases than predicting no change. Against 10 measured levels of dangling bonds at Si and SiC under SiO₂, HSE06 was 0.58 eV off on average (28% of the gap). That failed our check, as it did no better between like cases than predicting no change. On Si its +1/0 levels were on average 0.31 eV too low (28%), and its 0/−1 levels 0.13 eV too high (12%). On SiC those of a C adatom over a second-layer C, which may not be the measured centre, were 2.01 eV too high (62%). Against 46 measured levels of main-group defects in bulk crystals, placed in the middle of such stacks' channels, HSE06 gave a value for 43, and was 0.13 eV off on average (7% of the gap). That missed our marks, but beat predicting no change between like cases. Against 24 measured levels of transition metals placed likewise, HSE06 was 0.18 eV off on average (13% of the gap). That passed our check. Against 9 measured levels in insulators, which are less surely assigned, HSE06 gave a value for 7, and was 0.54 eV off on average (8% of the insulator's calculated gap), mostly too low. That missed our marks, but beat predicting no change between like cases. Against 36 measured valence offsets at insulators, HSE06 was 0.73 eV off on average (36% of their size), mostly too low. That missed our marks, but beat predicting no change between like cases. HSE06's isotropic hyperfine couplings were a median of 22% from 9 measured ones. That missed our marks, but beat predicting no change between like cases. For amorphous Al₂O₃ on amorphous InGaZnO₄, the HSE06 barrier for holes from amorphous InGaZnO₄ into amorphous Al₂O₃, as a mean over its interfaces, is 1.21 eV (127%) under one laboratory's measurement, and has the opposite sign, so which side's band edge is the higher is probably wrong here."}], "members": [{"member": "25%: a vacancy of O, with amorphous InGa₃Zn₂O₈", "note": "In HSE06's charge +6 the passivant has left the vacancy's neighbours, and bonds only to O75, O112 and O266. The vacancy has itself moved or spread, so that charge's energies and levels include a rearrangement, which the bare defect's may lack. In HSE06's charge +5 the passivant has left the vacancy's neighbours, and bonds only to O75 and O112. That charge's energies and levels are those of the open vacancy with the passivant beside it. Bare: In charge +2 the atoms ended in different forms in HSE06 and r²SCAN, so part of their difference is one of structure. Bare: In HSE06's charge +2 the stack has rebonded well beyond the defect, and an atom over 5 Å away has moved by over 1 Å. Its energy and levels include that rearrangement. With the passivant: In HSE06 these atoms have left their sites in the clean stack, by up to 2.0 Å: in charge +6, O226; in charge +4, S271 and O75; in charge +3, +2 and +1, S271. The energies and levels of such a charge include that rearrangement. With the passivant: In charge +3 and +1 the atoms ended in different forms in HSE06 and r²SCAN, so part of their difference is one of structure. With the passivant: In HSE06 the far atoms' potential fits the model of charge +6 and +5 poorly, so its correction is less sure.", "HSE06": 1.72}, {"member": "50%: a vacancy of O, with amorphous InGaZnO₄", "note": "In HSE06's charge +6 the passivant has left the vacancy's neighbours, and bonds only to O266, O85 and O112. That charge's energies and levels are those of the open vacancy with the passivant beside it. In HSE06's charge +4 and +3 the passivated vacancy has moved or spread, by the test that the bare one has. Such a charge's energies and levels include that rearrangement. Bare: In r²SCAN charge +2 lies 0.15 eV lower, by its relaxation alone, once the defect has moved to a site nearby, which isn't counted here. With the passivant: In HSE06 these atoms have left their sites in the clean stack, by up to 1.8 Å: in charge +6, O266; in charge +4 and +3, S271 and O266. The energies and levels of such a charge include that rearrangement. With the passivant: In HSE06's charge +6 the stack has rebonded well beyond the defect, and an atom over 5 Å away has moved by over 1 Å. Its energy and levels include that rearrangement. "}, {"member": "75%: a vacancy of O, with amorphous In₃GaZn₂O₈", "note": "In HSE06's charge +6 the passivant has left the vacancy's neighbours, and bonds only to O246, O85 and O193. That charge's energies and levels are those of the open vacancy with the passivant beside it. In HSE06's charge +5 the passivant has left the vacancy's neighbours, and bonds only to O85 and O246. That charge's energies and levels are those of the open vacancy with the passivant beside it. In HSE06's charge +4 the passivant has left the vacancy's neighbours, and bonds only to O85 and O112. That charge's energies and levels are those of the open vacancy with the passivant beside it. With the passivant: In HSE06 these atoms have left their sites in the clean stack, by up to 1.6 Å: in charge +6 and +5, Ga18; in charge +3 and +2, S271. The energies and levels of such a charge include that rearrangement. With the passivant: In charge +4 and +3 the atoms ended in different forms in HSE06 and r²SCAN, so part of their difference is one of structure. With the passivant: In HSE06's charge +6, +5 and +4 the stack has rebonded well beyond the defect, and an atom over 5 Å away has moved by over 1 Å. Its energy and levels include that rearrangement. With the passivant: In HSE06 the far atoms' potential fits the model of charge +6 and +3 poorly, so its correction is less sure.", "HSE06": 1.53, "HISS": 2.0, "TASK": 0.87, "r²SCAN": 0.74}]}, {"quantity": "the level +5/+4 with the passivant, in eV over the valence edge of the material that each member names", "methods_and_checks": ["Plane-wave PAW DFT, with waves that fade out about a cutoff of 510 eV and end at 561, the one k-point (¼, ¼, ¼) and 0.01 eV of Gaussian smearing. The meta-GGA r²SCAN and the screened hybrid HSE06 each relaxed all the atoms, at a fixed lattice. The learned potential PET-MAD proposed the forms. Each defect is in its lowest held charge, and a group such as OH is whole unless a note says otherwise. A layer's band edges are calculated apart, in the same functional on a k-mesh, and lined up by the potential at its inner atoms. They are the bulk material's, and lack a thin layer's confinement, though a monolayer's are those of the lone sheet. A crystal's have r²SCAN's shift from spin–orbit coupling, which nothing else has, and a glass's lie in the tails of its bands. Against 10 measured activation energies of H₂'s reaction with dangling bonds and of the H's loss, with zero-point terms, HSE06 was 0.35 eV off on average (16% of their size). That missed our marks, but beat predicting no change between like cases. The others' mean misses were: HISS 0.36 eV (17%), r²SCAN 0.39 eV (18%). At the Si and Ge of a channel, its barriers counted from H₂ in the gas were on average 0.33 eV too low (21%), and its energies to free an H atom 0.48 eV too high (18%). Some of the measured barriers count from H₂ dissolved in the oxide, which could move that first error by 0.1 eV (6%) either way. Those are all in Si, SiGe, SiC or SiO₂, and no other material's, passivant's or step's energy was checked. r²SCAN's anharmonic X–H stretches were on average 2.6% from 12 measured ones, some of them on free surfaces. That failed our check, as it did no better between like cases than predicting no change. Against 10 measured levels of dangling bonds at Si and SiC under SiO₂, HSE06 was 0.58 eV off on average (28% of the gap). That failed our check, as it did no better between like cases than predicting no change. On Si its +1/0 levels were on average 0.31 eV too low (28%), and its 0/−1 levels 0.13 eV too high (12%). On SiC those of a C adatom over a second-layer C, which may not be the measured centre, were 2.01 eV too high (62%). Against 46 measured levels of main-group defects in bulk crystals, placed in the middle of such stacks' channels, HSE06 gave a value for 43, and was 0.13 eV off on average (7% of the gap). That missed our marks, but beat predicting no change between like cases. Against 24 measured levels of transition metals placed likewise, HSE06 was 0.18 eV off on average (13% of the gap). That passed our check. Against 9 measured levels in insulators, which are less surely assigned, HSE06 gave a value for 7, and was 0.54 eV off on average (8% of the insulator's calculated gap), mostly too low. That missed our marks, but beat predicting no change between like cases. Against 36 measured valence offsets at insulators, HSE06 was 0.73 eV off on average (36% of their size), mostly too low. That missed our marks, but beat predicting no change between like cases. HSE06's isotropic hyperfine couplings were a median of 22% from 9 measured ones. That missed our marks, but beat predicting no change between like cases."], "members": [{"member": "25%: a vacancy of O, with amorphous InGa₃Zn₂O₈", "note": "In HSE06 these two charges are never the lowest together. In HSE06's charge +6 the passivant has left the vacancy's neighbours, and bonds only to O75, O112 and O266. The vacancy has itself moved or spread, so that charge's energies and levels include a rearrangement, which the bare defect's may lack. In HSE06's charge +5 the passivant has left the vacancy's neighbours, and bonds only to O75 and O112. That charge's energies and levels are those of the open vacancy with the passivant beside it. Bare: In charge +2 the atoms ended in different forms in HSE06 and r²SCAN, so part of their difference is one of structure. Bare: In HSE06's charge +2 the stack has rebonded well beyond the defect, and an atom over 5 Å away has moved by over 1 Å. Its energy and levels include that rearrangement. With the passivant: In HSE06 these atoms have left their sites in the clean stack, by up to 2.0 Å: in charge +6, O226; in charge +4, S271 and O75; in charge +3, +2 and +1, S271. The energies and levels of such a charge include that rearrangement. With the passivant: In charge +3 and +1 the atoms ended in different forms in HSE06 and r²SCAN, so part of their difference is one of structure. With the passivant: In HSE06 the far atoms' potential fits the model of charge +6 and +5 poorly, so its correction is less sure.", "HSE06": 0.89, "HISS": 1.42, "TASK": 0.09}, {"member": "75%: a vacancy of O, with amorphous In₃GaZn₂O₈", "note": "In HSE06 these two charges are never the lowest together. In HSE06's charge +6 the passivant has left the vacancy's neighbours, and bonds only to O246, O85 and O193. That charge's energies and levels are those of the open vacancy with the passivant beside it. In HSE06's charge +5 the passivant has left the vacancy's neighbours, and bonds only to O85 and O246. That charge's energies and levels are those of the open vacancy with the passivant beside it. In HSE06's charge +4 the passivant has left the vacancy's neighbours, and bonds only to O85 and O112. That charge's energies and levels are those of the open vacancy with the passivant beside it. With the passivant: In HSE06 these atoms have left their sites in the clean stack, by up to 1.6 Å: in charge +6 and +5, Ga18; in charge +3 and +2, S271. The energies and levels of such a charge include that rearrangement. With the passivant: In charge +4 and +3 the atoms ended in different forms in HSE06 and r²SCAN, so part of their difference is one of structure. With the passivant: In HSE06's charge +6, +5 and +4 the stack has rebonded well beyond the defect, and an atom over 5 Å away has moved by over 1 Å. Its energy and levels include that rearrangement. With the passivant: In HSE06 the far atoms' potential fits the model of charge +6 and +3 poorly, so its correction is less sure."}]}, {"quantity": "the level +4/+3 with the passivant, in eV over the valence edge of the material that each member names", "methods_and_checks": [{"for": ["25%: a vacancy of O, with amorphous InGa₃Zn₂O₈", "75%: a vacancy of O, with amorphous In₃GaZn₂O₈"], "about": "Plane-wave PAW DFT, with waves that fade out about a cutoff of 510 eV and end at 561, the one k-point (¼, ¼, ¼) and 0.01 eV of Gaussian smearing. The meta-GGA r²SCAN and the screened hybrid HSE06 each relaxed all the atoms, at a fixed lattice. The learned potential PET-MAD proposed the forms. Each defect is in its lowest held charge, and a group such as OH is whole unless a note says otherwise. A layer's band edges are calculated apart, in the same functional on a k-mesh, and lined up by the potential at its inner atoms. They are the bulk material's, and lack a thin layer's confinement, though a monolayer's are those of the lone sheet. A crystal's have r²SCAN's shift from spin–orbit coupling, which nothing else has, and a glass's lie in the tails of its bands. Against 10 measured activation energies of H₂'s reaction with dangling bonds and of the H's loss, with zero-point terms, HSE06 was 0.35 eV off on average (16% of their size). That missed our marks, but beat predicting no change between like cases. The others' mean misses were: HISS 0.36 eV (17%), r²SCAN 0.39 eV (18%). At the Si and Ge of a channel, its barriers counted from H₂ in the gas were on average 0.33 eV too low (21%), and its energies to free an H atom 0.48 eV too high (18%). Some of the measured barriers count from H₂ dissolved in the oxide, which could move that first error by 0.1 eV (6%) either way. Those are all in Si, SiGe, SiC or SiO₂, and no other material's, passivant's or step's energy was checked. r²SCAN's anharmonic X–H stretches were on average 2.6% from 12 measured ones, some of them on free surfaces. That failed our check, as it did no better between like cases than predicting no change. Against 10 measured levels of dangling bonds at Si and SiC under SiO₂, HSE06 was 0.58 eV off on average (28% of the gap). That failed our check, as it did no better between like cases than predicting no change. On Si its +1/0 levels were on average 0.31 eV too low (28%), and its 0/−1 levels 0.13 eV too high (12%). On SiC those of a C adatom over a second-layer C, which may not be the measured centre, were 2.01 eV too high (62%). Against 46 measured levels of main-group defects in bulk crystals, placed in the middle of such stacks' channels, HSE06 gave a value for 43, and was 0.13 eV off on average (7% of the gap). That missed our marks, but beat predicting no change between like cases. Against 24 measured levels of transition metals placed likewise, HSE06 was 0.18 eV off on average (13% of the gap). That passed our check. Against 9 measured levels in insulators, which are less surely assigned, HSE06 gave a value for 7, and was 0.54 eV off on average (8% of the insulator's calculated gap), mostly too low. That missed our marks, but beat predicting no change between like cases. Against 36 measured valence offsets at insulators, HSE06 was 0.73 eV off on average (36% of their size), mostly too low. That missed our marks, but beat predicting no change between like cases. HSE06's isotropic hyperfine couplings were a median of 22% from 9 measured ones. That missed our marks, but beat predicting no change between like cases."}, {"for": ["50%: a vacancy of O, with amorphous InGaZnO₄"], "about": "Plane-wave PAW DFT, with waves that fade out about a cutoff of 510 eV and end at 561, the one k-point (¼, ¼, ¼) and 0.01 eV of Gaussian smearing. The meta-GGA r²SCAN and the screened hybrid HSE06 each relaxed all the atoms, at a fixed lattice. The learned potential PET-MAD proposed the forms. Each defect is in its lowest held charge, and a group such as OH is whole unless a note says otherwise. A layer's band edges are calculated apart, in the same functional on a k-mesh, and lined up by the potential at its inner atoms. They are the bulk material's, and lack a thin layer's confinement, though a monolayer's are those of the lone sheet. A crystal's have r²SCAN's shift from spin–orbit coupling, which nothing else has, and a glass's lie in the tails of its bands. Against 10 measured activation energies of H₂'s reaction with dangling bonds and of the H's loss, with zero-point terms, HSE06 was 0.35 eV off on average (16% of their size). That missed our marks, but beat predicting no change between like cases. The others' mean misses were: HISS 0.36 eV (17%), r²SCAN 0.39 eV (18%). At the Si and Ge of a channel, its barriers counted from H₂ in the gas were on average 0.33 eV too low (21%), and its energies to free an H atom 0.48 eV too high (18%). Some of the measured barriers count from H₂ dissolved in the oxide, which could move that first error by 0.1 eV (6%) either way. Those are all in Si, SiGe, SiC or SiO₂, and no other material's, passivant's or step's energy was checked. r²SCAN's anharmonic X–H stretches were on average 2.6% from 12 measured ones, some of them on free surfaces. That failed our check, as it did no better between like cases than predicting no change. Against 10 measured levels of dangling bonds at Si and SiC under SiO₂, HSE06 was 0.58 eV off on average (28% of the gap). That failed our check, as it did no better between like cases than predicting no change. On Si its +1/0 levels were on average 0.31 eV too low (28%), and its 0/−1 levels 0.13 eV too high (12%). On SiC those of a C adatom over a second-layer C, which may not be the measured centre, were 2.01 eV too high (62%). Against 46 measured levels of main-group defects in bulk crystals, placed in the middle of such stacks' channels, HSE06 gave a value for 43, and was 0.13 eV off on average (7% of the gap). That missed our marks, but beat predicting no change between like cases. Against 24 measured levels of transition metals placed likewise, HSE06 was 0.18 eV off on average (13% of the gap). That passed our check. Against 9 measured levels in insulators, which are less surely assigned, HSE06 gave a value for 7, and was 0.54 eV off on average (8% of the insulator's calculated gap), mostly too low. That missed our marks, but beat predicting no change between like cases. Against 36 measured valence offsets at insulators, HSE06 was 0.73 eV off on average (36% of their size), mostly too low. That missed our marks, but beat predicting no change between like cases. HSE06's isotropic hyperfine couplings were a median of 22% from 9 measured ones. That missed our marks, but beat predicting no change between like cases. For amorphous Al₂O₃ on amorphous InGaZnO₄, the HSE06 barrier for holes from amorphous InGaZnO₄ into amorphous Al₂O₃, as a mean over its interfaces, is 1.21 eV (127%) under one laboratory's measurement, and has the opposite sign, so which side's band edge is the higher is probably wrong here."}], "members": [{"member": "25%: a vacancy of O, with amorphous InGa₃Zn₂O₈", "note": "In HSE06 these two charges are never the lowest together. In HSE06's charge +6 the passivant has left the vacancy's neighbours, and bonds only to O75, O112 and O266. The vacancy has itself moved or spread, so that charge's energies and levels include a rearrangement, which the bare defect's may lack. In HSE06's charge +5 the passivant has left the vacancy's neighbours, and bonds only to O75 and O112. That charge's energies and levels are those of the open vacancy with the passivant beside it. Bare: In charge +2 the atoms ended in different forms in HSE06 and r²SCAN, so part of their difference is one of structure. Bare: In HSE06's charge +2 the stack has rebonded well beyond the defect, and an atom over 5 Å away has moved by over 1 Å. Its energy and levels include that rearrangement. With the passivant: In HSE06 these atoms have left their sites in the clean stack, by up to 2.0 Å: in charge +6, O226; in charge +4, S271 and O75; in charge +3, +2 and +1, S271. The energies and levels of such a charge include that rearrangement. With the passivant: In charge +3 and +1 the atoms ended in different forms in HSE06 and r²SCAN, so part of their difference is one of structure. With the passivant: In HSE06 the far atoms' potential fits the model of charge +6 and +5 poorly, so its correction is less sure.", "HSE06": 2.92, "HISS": 3.42, "TASK": 1.89}, {"member": "50%: a vacancy of O, with amorphous InGaZnO₄", "note": "In HSE06 these two charges are never the lowest together. In HSE06's charge +6 the passivant has left the vacancy's neighbours, and bonds only to O266, O85 and O112. That charge's energies and levels are those of the open vacancy with the passivant beside it. In HSE06's charge +4 and +3 the passivated vacancy has moved or spread, by the test that the bare one has. Such a charge's energies and levels include that rearrangement. Bare: In r²SCAN charge +2 lies 0.15 eV lower, by its relaxation alone, once the defect has moved to a site nearby, which isn't counted here. With the passivant: In HSE06 these atoms have left their sites in the clean stack, by up to 1.8 Å: in charge +6, O266; in charge +4 and +3, S271 and O266. The energies and levels of such a charge include that rearrangement. With the passivant: In HSE06's charge +6 the stack has rebonded well beyond the defect, and an atom over 5 Å away has moved by over 1 Å. Its energy and levels include that rearrangement. ", "HSE06": 2.87, "HISS": 3.49, "TASK": 1.92, "r²SCAN": 1.74}, {"member": "75%: a vacancy of O, with amorphous In₃GaZn₂O₈", "note": "In HSE06 these two charges are never the lowest together. In HSE06's charge +6 the passivant has left the vacancy's neighbours, and bonds only to O246, O85 and O193. That charge's energies and levels are those of the open vacancy with the passivant beside it. In HSE06's charge +5 the passivant has left the vacancy's neighbours, and bonds only to O85 and O246. That charge's energies and levels are those of the open vacancy with the passivant beside it. In HSE06's charge +4 the passivant has left the vacancy's neighbours, and bonds only to O85 and O112. That charge's energies and levels are those of the open vacancy with the passivant beside it. With the passivant: In HSE06 these atoms have left their sites in the clean stack, by up to 1.6 Å: in charge +6 and +5, Ga18; in charge +3 and +2, S271. The energies and levels of such a charge include that rearrangement. With the passivant: In charge +4 and +3 the atoms ended in different forms in HSE06 and r²SCAN, so part of their difference is one of structure. With the passivant: In HSE06's charge +6, +5 and +4 the stack has rebonded well beyond the defect, and an atom over 5 Å away has moved by over 1 Å. Its energy and levels include that rearrangement. With the passivant: In HSE06 the far atoms' potential fits the model of charge +6 and +3 poorly, so its correction is less sure.", "HSE06": 2.35, "HISS": 2.97, "TASK": 1.26, "r²SCAN": 1.13}], "agreement": {"margin": 0.05, "HISS against HSE06": {"on_each_member's_sign": {"agree": 3, "disagree": 0}, "on_each_pair's_order": {"agree": 2, "disagree": 0, "too_close_to_tell": 1}, "mean_difference": 0.58, "mean_absolute_difference_as_percent_of_the_mean_size": 21.4, "mean_absolute_difference_in_changes_between_members_as_percent_of_their_mean_size": 21.1}, "TASK against HSE06": {"on_each_member's_sign": {"agree": 3, "disagree": 0}, "on_each_pair's_order": {"agree": 2, "disagree": 0, "too_close_to_tell": 1}, "mean_difference": -1.02, "mean_absolute_difference_as_percent_of_the_mean_size": 37.7, "mean_absolute_difference_in_changes_between_members_as_percent_of_their_mean_size": 24.6}, "r²SCAN against HSE06": {"on_each_member's_sign": {"agree": 2, "disagree": 0}, "on_each_pair's_order": {"agree": 1, "disagree": 0}, "mean_difference": -1.18, "mean_absolute_difference_as_percent_of_the_mean_size": 45.0, "mean_absolute_difference_in_changes_between_members_as_percent_of_their_mean_size": 17.3}}}, {"quantity": "the level +3/+2 with the passivant, in eV over the valence edge of the material that each member names", "methods_and_checks": [{"for": ["25%: a vacancy of O, with amorphous InGa₃Zn₂O₈", "75%: a vacancy of O, with amorphous In₃GaZn₂O₈"], "about": "Plane-wave PAW DFT, with waves that fade out about a cutoff of 510 eV and end at 561, the one k-point (¼, ¼, ¼) and 0.01 eV of Gaussian smearing. The meta-GGA r²SCAN and the screened hybrid HSE06 each relaxed all the atoms, at a fixed lattice. The learned potential PET-MAD proposed the forms. Each defect is in its lowest held charge, and a group such as OH is whole unless a note says otherwise. A layer's band edges are calculated apart, in the same functional on a k-mesh, and lined up by the potential at its inner atoms. They are the bulk material's, and lack a thin layer's confinement, though a monolayer's are those of the lone sheet. A crystal's have r²SCAN's shift from spin–orbit coupling, which nothing else has, and a glass's lie in the tails of its bands. Against 10 measured activation energies of H₂'s reaction with dangling bonds and of the H's loss, with zero-point terms, HSE06 was 0.35 eV off on average (16% of their size). That missed our marks, but beat predicting no change between like cases. The others' mean misses were: HISS 0.36 eV (17%), r²SCAN 0.39 eV (18%). At the Si and Ge of a channel, its barriers counted from H₂ in the gas were on average 0.33 eV too low (21%), and its energies to free an H atom 0.48 eV too high (18%). Some of the measured barriers count from H₂ dissolved in the oxide, which could move that first error by 0.1 eV (6%) either way. Those are all in Si, SiGe, SiC or SiO₂, and no other material's, passivant's or step's energy was checked. r²SCAN's anharmonic X–H stretches were on average 2.6% from 12 measured ones, some of them on free surfaces. That failed our check, as it did no better between like cases than predicting no change. Against 10 measured levels of dangling bonds at Si and SiC under SiO₂, HSE06 was 0.58 eV off on average (28% of the gap). That failed our check, as it did no better between like cases than predicting no change. On Si its +1/0 levels were on average 0.31 eV too low (28%), and its 0/−1 levels 0.13 eV too high (12%). On SiC those of a C adatom over a second-layer C, which may not be the measured centre, were 2.01 eV too high (62%). Against 46 measured levels of main-group defects in bulk crystals, placed in the middle of such stacks' channels, HSE06 gave a value for 43, and was 0.13 eV off on average (7% of the gap). That missed our marks, but beat predicting no change between like cases. Against 24 measured levels of transition metals placed likewise, HSE06 was 0.18 eV off on average (13% of the gap). That passed our check. Against 9 measured levels in insulators, which are less surely assigned, HSE06 gave a value for 7, and was 0.54 eV off on average (8% of the insulator's calculated gap), mostly too low. That missed our marks, but beat predicting no change between like cases. Against 36 measured valence offsets at insulators, HSE06 was 0.73 eV off on average (36% of their size), mostly too low. That missed our marks, but beat predicting no change between like cases. HSE06's isotropic hyperfine couplings were a median of 22% from 9 measured ones. That missed our marks, but beat predicting no change between like cases."}, {"for": ["50%: a vacancy of O, with amorphous InGaZnO₄"], "about": "Plane-wave PAW DFT, with waves that fade out about a cutoff of 510 eV and end at 561, the one k-point (¼, ¼, ¼) and 0.01 eV of Gaussian smearing. The meta-GGA r²SCAN and the screened hybrid HSE06 each relaxed all the atoms, at a fixed lattice. The learned potential PET-MAD proposed the forms. Each defect is in its lowest held charge, and a group such as OH is whole unless a note says otherwise. A layer's band edges are calculated apart, in the same functional on a k-mesh, and lined up by the potential at its inner atoms. They are the bulk material's, and lack a thin layer's confinement, though a monolayer's are those of the lone sheet. A crystal's have r²SCAN's shift from spin–orbit coupling, which nothing else has, and a glass's lie in the tails of its bands. Against 10 measured activation energies of H₂'s reaction with dangling bonds and of the H's loss, with zero-point terms, HSE06 was 0.35 eV off on average (16% of their size). That missed our marks, but beat predicting no change between like cases. The others' mean misses were: HISS 0.36 eV (17%), r²SCAN 0.39 eV (18%). At the Si and Ge of a channel, its barriers counted from H₂ in the gas were on average 0.33 eV too low (21%), and its energies to free an H atom 0.48 eV too high (18%). Some of the measured barriers count from H₂ dissolved in the oxide, which could move that first error by 0.1 eV (6%) either way. Those are all in Si, SiGe, SiC or SiO₂, and no other material's, passivant's or step's energy was checked. r²SCAN's anharmonic X–H stretches were on average 2.6% from 12 measured ones, some of them on free surfaces. That failed our check, as it did no better between like cases than predicting no change. Against 10 measured levels of dangling bonds at Si and SiC under SiO₂, HSE06 was 0.58 eV off on average (28% of the gap). That failed our check, as it did no better between like cases than predicting no change. On Si its +1/0 levels were on average 0.31 eV too low (28%), and its 0/−1 levels 0.13 eV too high (12%). On SiC those of a C adatom over a second-layer C, which may not be the measured centre, were 2.01 eV too high (62%). Against 46 measured levels of main-group defects in bulk crystals, placed in the middle of such stacks' channels, HSE06 gave a value for 43, and was 0.13 eV off on average (7% of the gap). That missed our marks, but beat predicting no change between like cases. Against 24 measured levels of transition metals placed likewise, HSE06 was 0.18 eV off on average (13% of the gap). That passed our check. Against 9 measured levels in insulators, which are less surely assigned, HSE06 gave a value for 7, and was 0.54 eV off on average (8% of the insulator's calculated gap), mostly too low. That missed our marks, but beat predicting no change between like cases. Against 36 measured valence offsets at insulators, HSE06 was 0.73 eV off on average (36% of their size), mostly too low. That missed our marks, but beat predicting no change between like cases. HSE06's isotropic hyperfine couplings were a median of 22% from 9 measured ones. That missed our marks, but beat predicting no change between like cases. For amorphous Al₂O₃ on amorphous InGaZnO₄, the HSE06 barrier for holes from amorphous InGaZnO₄ into amorphous Al₂O₃, as a mean over its interfaces, is 1.21 eV (127%) under one laboratory's measurement, and has the opposite sign, so which side's band edge is the higher is probably wrong here."}], "members": [{"member": "25%: a vacancy of O, with amorphous InGa₃Zn₂O₈", "note": "In HSE06 these two charges are never the lowest together. In HSE06's charge +6 the passivant has left the vacancy's neighbours, and bonds only to O75, O112 and O266. The vacancy has itself moved or spread, so that charge's energies and levels include a rearrangement, which the bare defect's may lack. In HSE06's charge +5 the passivant has left the vacancy's neighbours, and bonds only to O75 and O112. That charge's energies and levels are those of the open vacancy with the passivant beside it. Bare: In charge +2 the atoms ended in different forms in HSE06 and r²SCAN, so part of their difference is one of structure. Bare: In HSE06's charge +2 the stack has rebonded well beyond the defect, and an atom over 5 Å away has moved by over 1 Å. Its energy and levels include that rearrangement. With the passivant: In HSE06 these atoms have left their sites in the clean stack, by up to 2.0 Å: in charge +6, O226; in charge +4, S271 and O75; in charge +3, +2 and +1, S271. The energies and levels of such a charge include that rearrangement. With the passivant: In charge +3 and +1 the atoms ended in different forms in HSE06 and r²SCAN, so part of their difference is one of structure. With the passivant: In HSE06 the far atoms' potential fits the model of charge +6 and +5 poorly, so its correction is less sure.", "HSE06": 0.95, "HISS": 1.51, "TASK": -0.29, "r²SCAN": 0.03}, {"member": "50%: a vacancy of O, with amorphous InGaZnO₄", "note": "In HSE06 these two charges are never the lowest together. In HSE06's charge +6 the passivant has left the vacancy's neighbours, and bonds only to O266, O85 and O112. That charge's energies and levels are those of the open vacancy with the passivant beside it. In HSE06's charge +4 and +3 the passivated vacancy has moved or spread, by the test that the bare one has. Such a charge's energies and levels include that rearrangement. Bare: In r²SCAN charge +2 lies 0.15 eV lower, by its relaxation alone, once the defect has moved to a site nearby, which isn't counted here. With the passivant: In HSE06 these atoms have left their sites in the clean stack, by up to 1.8 Å: in charge +6, O266; in charge +4 and +3, S271 and O266. The energies and levels of such a charge include that rearrangement. With the passivant: In HSE06's charge +6 the stack has rebonded well beyond the defect, and an atom over 5 Å away has moved by over 1 Å. Its energy and levels include that rearrangement. ", "HSE06": 0.99, "HISS": 1.47, "TASK": 0.06, "r²SCAN": 0.18}, {"member": "75%: a vacancy of O, with amorphous In₃GaZn₂O₈", "note": "In HSE06 these two charges are never the lowest together. In HSE06's charge +6 the passivant has left the vacancy's neighbours, and bonds only to O246, O85 and O193. That charge's energies and levels are those of the open vacancy with the passivant beside it. In HSE06's charge +5 the passivant has left the vacancy's neighbours, and bonds only to O85 and O246. That charge's energies and levels are those of the open vacancy with the passivant beside it. In HSE06's charge +4 the passivant has left the vacancy's neighbours, and bonds only to O85 and O112. That charge's energies and levels are those of the open vacancy with the passivant beside it. With the passivant: In HSE06 these atoms have left their sites in the clean stack, by up to 1.6 Å: in charge +6 and +5, Ga18; in charge +3 and +2, S271. The energies and levels of such a charge include that rearrangement. With the passivant: In charge +4 and +3 the atoms ended in different forms in HSE06 and r²SCAN, so part of their difference is one of structure. With the passivant: In HSE06's charge +6, +5 and +4 the stack has rebonded well beyond the defect, and an atom over 5 Å away has moved by over 1 Å. Its energy and levels include that rearrangement. With the passivant: In HSE06 the far atoms' potential fits the model of charge +6 and +3 poorly, so its correction is less sure.", "HSE06": 0.89, "HISS": 1.36, "TASK": -0.1, "r²SCAN": 0.07}], "agreement": {"margin": 0.05, "HISS against HSE06": {"on_each_member's_sign": {"agree": 3, "disagree": 0}, "on_each_pair's_order": {"agree": 2, "disagree": 0, "too_close_to_tell": 1}, "mean_difference": 0.503, "mean_absolute_difference_as_percent_of_the_mean_size": 53.4, "mean_absolute_difference_in_changes_between_members_as_percent_of_their_mean_size": 90.0}, "TASK against HSE06": {"on_each_member's_sign": {"agree": 1, "disagree": 2}, "on_each_pair's_order": {"agree": 1, "disagree": 1, "too_close_to_tell": 1}, "mean_difference": -1.05, "mean_absolute_difference_as_percent_of_the_mean_size": 111.7, "mean_absolute_difference_in_changes_between_members_as_percent_of_their_mean_size": 310.0}, "r²SCAN against HSE06": {"on_each_member's_sign": {"agree": 2, "disagree": 0, "too_close_to_tell": 1}, "on_each_pair's_order": {"agree": 1, "disagree": 0, "too_close_to_tell": 2}, "mean_difference": -0.85, "mean_absolute_difference_as_percent_of_the_mean_size": 90.1, "mean_absolute_difference_in_changes_between_members_as_percent_of_their_mean_size": 110.0}}}, {"quantity": "the level +2/+1 with the passivant, in eV over the valence edge of the material that each member names", "methods_and_checks": [{"for": ["25%: a vacancy of O, with amorphous InGa₃Zn₂O₈", "75%: a vacancy of O, with amorphous In₃GaZn₂O₈"], "about": "Plane-wave PAW DFT, with waves that fade out about a cutoff of 510 eV and end at 561, the one k-point (¼, ¼, ¼) and 0.01 eV of Gaussian smearing. The meta-GGA r²SCAN and the screened hybrid HSE06 each relaxed all the atoms, at a fixed lattice. The learned potential PET-MAD proposed the forms. Each defect is in its lowest held charge, and a group such as OH is whole unless a note says otherwise. A layer's band edges are calculated apart, in the same functional on a k-mesh, and lined up by the potential at its inner atoms. They are the bulk material's, and lack a thin layer's confinement, though a monolayer's are those of the lone sheet. A crystal's have r²SCAN's shift from spin–orbit coupling, which nothing else has, and a glass's lie in the tails of its bands. Against 10 measured activation energies of H₂'s reaction with dangling bonds and of the H's loss, with zero-point terms, HSE06 was 0.35 eV off on average (16% of their size). That missed our marks, but beat predicting no change between like cases. The others' mean misses were: HISS 0.36 eV (17%), r²SCAN 0.39 eV (18%). At the Si and Ge of a channel, its barriers counted from H₂ in the gas were on average 0.33 eV too low (21%), and its energies to free an H atom 0.48 eV too high (18%). Some of the measured barriers count from H₂ dissolved in the oxide, which could move that first error by 0.1 eV (6%) either way. Those are all in Si, SiGe, SiC or SiO₂, and no other material's, passivant's or step's energy was checked. r²SCAN's anharmonic X–H stretches were on average 2.6% from 12 measured ones, some of them on free surfaces. That failed our check, as it did no better between like cases than predicting no change. Against 10 measured levels of dangling bonds at Si and SiC under SiO₂, HSE06 was 0.58 eV off on average (28% of the gap). That failed our check, as it did no better between like cases than predicting no change. On Si its +1/0 levels were on average 0.31 eV too low (28%), and its 0/−1 levels 0.13 eV too high (12%). On SiC those of a C adatom over a second-layer C, which may not be the measured centre, were 2.01 eV too high (62%). Against 46 measured levels of main-group defects in bulk crystals, placed in the middle of such stacks' channels, HSE06 gave a value for 43, and was 0.13 eV off on average (7% of the gap). That missed our marks, but beat predicting no change between like cases. Against 24 measured levels of transition metals placed likewise, HSE06 was 0.18 eV off on average (13% of the gap). That passed our check. Against 9 measured levels in insulators, which are less surely assigned, HSE06 gave a value for 7, and was 0.54 eV off on average (8% of the insulator's calculated gap), mostly too low. That missed our marks, but beat predicting no change between like cases. Against 36 measured valence offsets at insulators, HSE06 was 0.73 eV off on average (36% of their size), mostly too low. That missed our marks, but beat predicting no change between like cases. HSE06's isotropic hyperfine couplings were a median of 22% from 9 measured ones. That missed our marks, but beat predicting no change between like cases."}, {"for": ["50%: a vacancy of O, with amorphous InGaZnO₄"], "about": "Plane-wave PAW DFT, with waves that fade out about a cutoff of 510 eV and end at 561, the one k-point (¼, ¼, ¼) and 0.01 eV of Gaussian smearing. The meta-GGA r²SCAN and the screened hybrid HSE06 each relaxed all the atoms, at a fixed lattice. The learned potential PET-MAD proposed the forms. Each defect is in its lowest held charge, and a group such as OH is whole unless a note says otherwise. A layer's band edges are calculated apart, in the same functional on a k-mesh, and lined up by the potential at its inner atoms. They are the bulk material's, and lack a thin layer's confinement, though a monolayer's are those of the lone sheet. A crystal's have r²SCAN's shift from spin–orbit coupling, which nothing else has, and a glass's lie in the tails of its bands. Against 10 measured activation energies of H₂'s reaction with dangling bonds and of the H's loss, with zero-point terms, HSE06 was 0.35 eV off on average (16% of their size). That missed our marks, but beat predicting no change between like cases. The others' mean misses were: HISS 0.36 eV (17%), r²SCAN 0.39 eV (18%). At the Si and Ge of a channel, its barriers counted from H₂ in the gas were on average 0.33 eV too low (21%), and its energies to free an H atom 0.48 eV too high (18%). Some of the measured barriers count from H₂ dissolved in the oxide, which could move that first error by 0.1 eV (6%) either way. Those are all in Si, SiGe, SiC or SiO₂, and no other material's, passivant's or step's energy was checked. r²SCAN's anharmonic X–H stretches were on average 2.6% from 12 measured ones, some of them on free surfaces. That failed our check, as it did no better between like cases than predicting no change. Against 10 measured levels of dangling bonds at Si and SiC under SiO₂, HSE06 was 0.58 eV off on average (28% of the gap). That failed our check, as it did no better between like cases than predicting no change. On Si its +1/0 levels were on average 0.31 eV too low (28%), and its 0/−1 levels 0.13 eV too high (12%). On SiC those of a C adatom over a second-layer C, which may not be the measured centre, were 2.01 eV too high (62%). Against 46 measured levels of main-group defects in bulk crystals, placed in the middle of such stacks' channels, HSE06 gave a value for 43, and was 0.13 eV off on average (7% of the gap). That missed our marks, but beat predicting no change between like cases. Against 24 measured levels of transition metals placed likewise, HSE06 was 0.18 eV off on average (13% of the gap). That passed our check. Against 9 measured levels in insulators, which are less surely assigned, HSE06 gave a value for 7, and was 0.54 eV off on average (8% of the insulator's calculated gap), mostly too low. That missed our marks, but beat predicting no change between like cases. Against 36 measured valence offsets at insulators, HSE06 was 0.73 eV off on average (36% of their size), mostly too low. That missed our marks, but beat predicting no change between like cases. HSE06's isotropic hyperfine couplings were a median of 22% from 9 measured ones. That missed our marks, but beat predicting no change between like cases. For amorphous Al₂O₃ on amorphous InGaZnO₄, the HSE06 barrier for holes from amorphous InGaZnO₄ into amorphous Al₂O₃, as a mean over its interfaces, is 1.21 eV (127%) under one laboratory's measurement, and has the opposite sign, so which side's band edge is the higher is probably wrong here."}], "members": [{"member": "25%: a vacancy of O, with amorphous InGa₃Zn₂O₈", "note": "In HSE06 these two charges are never the lowest together. In HSE06's charge +6 the passivant has left the vacancy's neighbours, and bonds only to O75, O112 and O266. The vacancy has itself moved or spread, so that charge's energies and levels include a rearrangement, which the bare defect's may lack. In HSE06's charge +5 the passivant has left the vacancy's neighbours, and bonds only to O75 and O112. That charge's energies and levels are those of the open vacancy with the passivant beside it. Bare: In charge +2 the atoms ended in different forms in HSE06 and r²SCAN, so part of their difference is one of structure. Bare: In HSE06's charge +2 the stack has rebonded well beyond the defect, and an atom over 5 Å away has moved by over 1 Å. Its energy and levels include that rearrangement. With the passivant: In HSE06 these atoms have left their sites in the clean stack, by up to 2.0 Å: in charge +6, O226; in charge +4, S271 and O75; in charge +3, +2 and +1, S271. The energies and levels of such a charge include that rearrangement. With the passivant: In charge +3 and +1 the atoms ended in different forms in HSE06 and r²SCAN, so part of their difference is one of structure. With the passivant: In HSE06 the far atoms' potential fits the model of charge +6 and +5 poorly, so its correction is less sure.", "HSE06": 2.31, "HISS": 3.0, "TASK": 0.99, "r²SCAN": 1.03}, {"member": "50%: a vacancy of O, with amorphous InGaZnO₄", "note": "In HSE06 these two charges are never the lowest together. In HSE06's charge +6 the passivant has left the vacancy's neighbours, and bonds only to O266, O85 and O112. That charge's energies and levels are those of the open vacancy with the passivant beside it. In HSE06's charge +4 and +3 the passivated vacancy has moved or spread, by the test that the bare one has. Such a charge's energies and levels include that rearrangement. Bare: In r²SCAN charge +2 lies 0.15 eV lower, by its relaxation alone, once the defect has moved to a site nearby, which isn't counted here. With the passivant: In HSE06 these atoms have left their sites in the clean stack, by up to 1.8 Å: in charge +6, O266; in charge +4 and +3, S271 and O266. The energies and levels of such a charge include that rearrangement. With the passivant: In HSE06's charge +6 the stack has rebonded well beyond the defect, and an atom over 5 Å away has moved by over 1 Å. Its energy and levels include that rearrangement. ", "HSE06": 2.71, "HISS": 3.35, "TASK": 1.86, "r²SCAN": 1.65}, {"member": "75%: a vacancy of O, with amorphous In₃GaZn₂O₈", "note": "In HSE06 these two charges are never the lowest together. In HSE06's charge +6 the passivant has left the vacancy's neighbours, and bonds only to O246, O85 and O193. That charge's energies and levels are those of the open vacancy with the passivant beside it. In HSE06's charge +5 the passivant has left the vacancy's neighbours, and bonds only to O85 and O246. That charge's energies and levels are those of the open vacancy with the passivant beside it. In HSE06's charge +4 the passivant has left the vacancy's neighbours, and bonds only to O85 and O112. That charge's energies and levels are those of the open vacancy with the passivant beside it. With the passivant: In HSE06 these atoms have left their sites in the clean stack, by up to 1.6 Å: in charge +6 and +5, Ga18; in charge +3 and +2, S271. The energies and levels of such a charge include that rearrangement. With the passivant: In charge +4 and +3 the atoms ended in different forms in HSE06 and r²SCAN, so part of their difference is one of structure. With the passivant: In HSE06's charge +6, +5 and +4 the stack has rebonded well beyond the defect, and an atom over 5 Å away has moved by over 1 Å. Its energy and levels include that rearrangement. With the passivant: In HSE06 the far atoms' potential fits the model of charge +6 and +3 poorly, so its correction is less sure.", "HSE06": 2.72, "HISS": 3.45}]}, {"quantity": "the level +2/0 with the passivant, in eV over the valence edge of the material that each member names", "methods_and_checks": [{"for": ["25%: a vacancy of O, with amorphous InGa₃Zn₂O₈", "75%: a vacancy of O, with amorphous In₃GaZn₂O₈"], "about": "Plane-wave PAW DFT, with waves that fade out about a cutoff of 510 eV and end at 561, the one k-point (¼, ¼, ¼) and 0.01 eV of Gaussian smearing. The meta-GGA r²SCAN and the screened hybrid HSE06 each relaxed all the atoms, at a fixed lattice. The learned potential PET-MAD proposed the forms. Each defect is in its lowest held charge, and a group such as OH is whole unless a note says otherwise. A layer's band edges are calculated apart, in the same functional on a k-mesh, and lined up by the potential at its inner atoms. They are the bulk material's, and lack a thin layer's confinement, though a monolayer's are those of the lone sheet. A crystal's have r²SCAN's shift from spin–orbit coupling, which nothing else has, and a glass's lie in the tails of its bands. Against 10 measured activation energies of H₂'s reaction with dangling bonds and of the H's loss, with zero-point terms, HSE06 was 0.35 eV off on average (16% of their size). That missed our marks, but beat predicting no change between like cases. The others' mean misses were: HISS 0.36 eV (17%), r²SCAN 0.39 eV (18%). At the Si and Ge of a channel, its barriers counted from H₂ in the gas were on average 0.33 eV too low (21%), and its energies to free an H atom 0.48 eV too high (18%). Some of the measured barriers count from H₂ dissolved in the oxide, which could move that first error by 0.1 eV (6%) either way. Those are all in Si, SiGe, SiC or SiO₂, and no other material's, passivant's or step's energy was checked. r²SCAN's anharmonic X–H stretches were on average 2.6% from 12 measured ones, some of them on free surfaces. That failed our check, as it did no better between like cases than predicting no change. Against 10 measured levels of dangling bonds at Si and SiC under SiO₂, HSE06 was 0.58 eV off on average (28% of the gap). That failed our check, as it did no better between like cases than predicting no change. On Si its +1/0 levels were on average 0.31 eV too low (28%), and its 0/−1 levels 0.13 eV too high (12%). On SiC those of a C adatom over a second-layer C, which may not be the measured centre, were 2.01 eV too high (62%). Against 46 measured levels of main-group defects in bulk crystals, placed in the middle of such stacks' channels, HSE06 gave a value for 43, and was 0.13 eV off on average (7% of the gap). That missed our marks, but beat predicting no change between like cases. Against 24 measured levels of transition metals placed likewise, HSE06 was 0.18 eV off on average (13% of the gap). That passed our check. Against 9 measured levels in insulators, which are less surely assigned, HSE06 gave a value for 7, and was 0.54 eV off on average (8% of the insulator's calculated gap), mostly too low. That missed our marks, but beat predicting no change between like cases. Against 36 measured valence offsets at insulators, HSE06 was 0.73 eV off on average (36% of their size), mostly too low. That missed our marks, but beat predicting no change between like cases. HSE06's isotropic hyperfine couplings were a median of 22% from 9 measured ones. That missed our marks, but beat predicting no change between like cases."}, {"for": ["50%: a vacancy of O, with amorphous InGaZnO₄"], "about": "Plane-wave PAW DFT, with waves that fade out about a cutoff of 510 eV and end at 561, the one k-point (¼, ¼, ¼) and 0.01 eV of Gaussian smearing. The meta-GGA r²SCAN and the screened hybrid HSE06 each relaxed all the atoms, at a fixed lattice. The learned potential PET-MAD proposed the forms. Each defect is in its lowest held charge, and a group such as OH is whole unless a note says otherwise. A layer's band edges are calculated apart, in the same functional on a k-mesh, and lined up by the potential at its inner atoms. They are the bulk material's, and lack a thin layer's confinement, though a monolayer's are those of the lone sheet. A crystal's have r²SCAN's shift from spin–orbit coupling, which nothing else has, and a glass's lie in the tails of its bands. Against 10 measured activation energies of H₂'s reaction with dangling bonds and of the H's loss, with zero-point terms, HSE06 was 0.35 eV off on average (16% of their size). That missed our marks, but beat predicting no change between like cases. The others' mean misses were: HISS 0.36 eV (17%), r²SCAN 0.39 eV (18%). At the Si and Ge of a channel, its barriers counted from H₂ in the gas were on average 0.33 eV too low (21%), and its energies to free an H atom 0.48 eV too high (18%). Some of the measured barriers count from H₂ dissolved in the oxide, which could move that first error by 0.1 eV (6%) either way. Those are all in Si, SiGe, SiC or SiO₂, and no other material's, passivant's or step's energy was checked. r²SCAN's anharmonic X–H stretches were on average 2.6% from 12 measured ones, some of them on free surfaces. That failed our check, as it did no better between like cases than predicting no change. Against 10 measured levels of dangling bonds at Si and SiC under SiO₂, HSE06 was 0.58 eV off on average (28% of the gap). That failed our check, as it did no better between like cases than predicting no change. On Si its +1/0 levels were on average 0.31 eV too low (28%), and its 0/−1 levels 0.13 eV too high (12%). On SiC those of a C adatom over a second-layer C, which may not be the measured centre, were 2.01 eV too high (62%). Against 46 measured levels of main-group defects in bulk crystals, placed in the middle of such stacks' channels, HSE06 gave a value for 43, and was 0.13 eV off on average (7% of the gap). That missed our marks, but beat predicting no change between like cases. Against 24 measured levels of transition metals placed likewise, HSE06 was 0.18 eV off on average (13% of the gap). That passed our check. Against 9 measured levels in insulators, which are less surely assigned, HSE06 gave a value for 7, and was 0.54 eV off on average (8% of the insulator's calculated gap), mostly too low. That missed our marks, but beat predicting no change between like cases. Against 36 measured valence offsets at insulators, HSE06 was 0.73 eV off on average (36% of their size), mostly too low. That missed our marks, but beat predicting no change between like cases. HSE06's isotropic hyperfine couplings were a median of 22% from 9 measured ones. That missed our marks, but beat predicting no change between like cases. For amorphous Al₂O₃ on amorphous InGaZnO₄, the HSE06 barrier for holes from amorphous InGaZnO₄ into amorphous Al₂O₃, as a mean over its interfaces, is 1.21 eV (127%) under one laboratory's measurement, and has the opposite sign, so which side's band edge is the higher is probably wrong here."}], "members": [{"member": "25%: a vacancy of O, with amorphous InGa₃Zn₂O₈", "note": "In HSE06's charge +6 the passivant has left the vacancy's neighbours, and bonds only to O75, O112 and O266. The vacancy has itself moved or spread, so that charge's energies and levels include a rearrangement, which the bare defect's may lack. In HSE06's charge +5 the passivant has left the vacancy's neighbours, and bonds only to O75 and O112. That charge's energies and levels are those of the open vacancy with the passivant beside it. Bare: In charge +2 the atoms ended in different forms in HSE06 and r²SCAN, so part of their difference is one of structure. Bare: In HSE06's charge +2 the stack has rebonded well beyond the defect, and an atom over 5 Å away has moved by over 1 Å. Its energy and levels include that rearrangement. With the passivant: In HSE06 these atoms have left their sites in the clean stack, by up to 2.0 Å: in charge +6, O226; in charge +4, S271 and O75; in charge +3, +2 and +1, S271. The energies and levels of such a charge include that rearrangement. With the passivant: In charge +3 and +1 the atoms ended in different forms in HSE06 and r²SCAN, so part of their difference is one of structure. With the passivant: In HSE06 the far atoms' potential fits the model of charge +6 and +5 poorly, so its correction is less sure.", "HSE06": 1.62, "HISS": 2.23, "TASK": 0.24, "r²SCAN": 0.58}, {"member": "50%: a vacancy of O, with amorphous InGaZnO₄", "note": "In HSE06's charge +6 the passivant has left the vacancy's neighbours, and bonds only to O266, O85 and O112. That charge's energies and levels are those of the open vacancy with the passivant beside it. In HSE06's charge +4 and +3 the passivated vacancy has moved or spread, by the test that the bare one has. Such a charge's energies and levels include that rearrangement. Bare: In r²SCAN charge +2 lies 0.15 eV lower, by its relaxation alone, once the defect has moved to a site nearby, which isn't counted here. With the passivant: In HSE06 these atoms have left their sites in the clean stack, by up to 1.8 Å: in charge +6, O266; in charge +4 and +3, S271 and O266. The energies and levels of such a charge include that rearrangement. With the passivant: In HSE06's charge +6 the stack has rebonded well beyond the defect, and an atom over 5 Å away has moved by over 1 Å. Its energy and levels include that rearrangement. ", "HSE06": 2.15, "HISS": 2.68, "TASK": 1.32, "r²SCAN": 1.24}, {"member": "75%: a vacancy of O, with amorphous In₃GaZn₂O₈", "note": "In HSE06's charge +6 the passivant has left the vacancy's neighbours, and bonds only to O246, O85 and O193. That charge's energies and levels are those of the open vacancy with the passivant beside it. In HSE06's charge +5 the passivant has left the vacancy's neighbours, and bonds only to O85 and O246. That charge's energies and levels are those of the open vacancy with the passivant beside it. In HSE06's charge +4 the passivant has left the vacancy's neighbours, and bonds only to O85 and O112. That charge's energies and levels are those of the open vacancy with the passivant beside it. With the passivant: In HSE06 these atoms have left their sites in the clean stack, by up to 1.6 Å: in charge +6 and +5, Ga18; in charge +3 and +2, S271. The energies and levels of such a charge include that rearrangement. With the passivant: In charge +4 and +3 the atoms ended in different forms in HSE06 and r²SCAN, so part of their difference is one of structure. With the passivant: In HSE06's charge +6, +5 and +4 the stack has rebonded well beyond the defect, and an atom over 5 Å away has moved by over 1 Å. Its energy and levels include that rearrangement. With the passivant: In HSE06 the far atoms' potential fits the model of charge +6 and +3 poorly, so its correction is less sure.", "HSE06": 1.96, "HISS": 2.5, "TASK": 0.63}]}, {"quantity": "the level +1/0 with the passivant, in eV over the valence edge of the material that each member names", "methods_and_checks": [{"for": ["25%: a vacancy of O, with amorphous InGa₃Zn₂O₈", "75%: a vacancy of O, with amorphous In₃GaZn₂O₈"], "about": "Plane-wave PAW DFT, with waves that fade out about a cutoff of 510 eV and end at 561, the one k-point (¼, ¼, ¼) and 0.01 eV of Gaussian smearing. The meta-GGA r²SCAN and the screened hybrid HSE06 each relaxed all the atoms, at a fixed lattice. The learned potential PET-MAD proposed the forms. Each defect is in its lowest held charge, and a group such as OH is whole unless a note says otherwise. A layer's band edges are calculated apart, in the same functional on a k-mesh, and lined up by the potential at its inner atoms. They are the bulk material's, and lack a thin layer's confinement, though a monolayer's are those of the lone sheet. A crystal's have r²SCAN's shift from spin–orbit coupling, which nothing else has, and a glass's lie in the tails of its bands. Against 10 measured activation energies of H₂'s reaction with dangling bonds and of the H's loss, with zero-point terms, HSE06 was 0.35 eV off on average (16% of their size). That missed our marks, but beat predicting no change between like cases. The others' mean misses were: HISS 0.36 eV (17%), r²SCAN 0.39 eV (18%). At the Si and Ge of a channel, its barriers counted from H₂ in the gas were on average 0.33 eV too low (21%), and its energies to free an H atom 0.48 eV too high (18%). Some of the measured barriers count from H₂ dissolved in the oxide, which could move that first error by 0.1 eV (6%) either way. Those are all in Si, SiGe, SiC or SiO₂, and no other material's, passivant's or step's energy was checked. r²SCAN's anharmonic X–H stretches were on average 2.6% from 12 measured ones, some of them on free surfaces. That failed our check, as it did no better between like cases than predicting no change. Against 10 measured levels of dangling bonds at Si and SiC under SiO₂, HSE06 was 0.58 eV off on average (28% of the gap). That failed our check, as it did no better between like cases than predicting no change. On Si its +1/0 levels were on average 0.31 eV too low (28%), and its 0/−1 levels 0.13 eV too high (12%). On SiC those of a C adatom over a second-layer C, which may not be the measured centre, were 2.01 eV too high (62%). Against 46 measured levels of main-group defects in bulk crystals, placed in the middle of such stacks' channels, HSE06 gave a value for 43, and was 0.13 eV off on average (7% of the gap). That missed our marks, but beat predicting no change between like cases. Against 24 measured levels of transition metals placed likewise, HSE06 was 0.18 eV off on average (13% of the gap). That passed our check. Against 9 measured levels in insulators, which are less surely assigned, HSE06 gave a value for 7, and was 0.54 eV off on average (8% of the insulator's calculated gap), mostly too low. That missed our marks, but beat predicting no change between like cases. Against 36 measured valence offsets at insulators, HSE06 was 0.73 eV off on average (36% of their size), mostly too low. That missed our marks, but beat predicting no change between like cases. HSE06's isotropic hyperfine couplings were a median of 22% from 9 measured ones. That missed our marks, but beat predicting no change between like cases."}, {"for": ["50%: a vacancy of O, with amorphous InGaZnO₄"], "about": "Plane-wave PAW DFT, with waves that fade out about a cutoff of 510 eV and end at 561, the one k-point (¼, ¼, ¼) and 0.01 eV of Gaussian smearing. The meta-GGA r²SCAN and the screened hybrid HSE06 each relaxed all the atoms, at a fixed lattice. The learned potential PET-MAD proposed the forms. Each defect is in its lowest held charge, and a group such as OH is whole unless a note says otherwise. A layer's band edges are calculated apart, in the same functional on a k-mesh, and lined up by the potential at its inner atoms. They are the bulk material's, and lack a thin layer's confinement, though a monolayer's are those of the lone sheet. A crystal's have r²SCAN's shift from spin–orbit coupling, which nothing else has, and a glass's lie in the tails of its bands. Against 10 measured activation energies of H₂'s reaction with dangling bonds and of the H's loss, with zero-point terms, HSE06 was 0.35 eV off on average (16% of their size). That missed our marks, but beat predicting no change between like cases. The others' mean misses were: HISS 0.36 eV (17%), r²SCAN 0.39 eV (18%). At the Si and Ge of a channel, its barriers counted from H₂ in the gas were on average 0.33 eV too low (21%), and its energies to free an H atom 0.48 eV too high (18%). Some of the measured barriers count from H₂ dissolved in the oxide, which could move that first error by 0.1 eV (6%) either way. Those are all in Si, SiGe, SiC or SiO₂, and no other material's, passivant's or step's energy was checked. r²SCAN's anharmonic X–H stretches were on average 2.6% from 12 measured ones, some of them on free surfaces. That failed our check, as it did no better between like cases than predicting no change. Against 10 measured levels of dangling bonds at Si and SiC under SiO₂, HSE06 was 0.58 eV off on average (28% of the gap). That failed our check, as it did no better between like cases than predicting no change. On Si its +1/0 levels were on average 0.31 eV too low (28%), and its 0/−1 levels 0.13 eV too high (12%). On SiC those of a C adatom over a second-layer C, which may not be the measured centre, were 2.01 eV too high (62%). Against 46 measured levels of main-group defects in bulk crystals, placed in the middle of such stacks' channels, HSE06 gave a value for 43, and was 0.13 eV off on average (7% of the gap). That missed our marks, but beat predicting no change between like cases. Against 24 measured levels of transition metals placed likewise, HSE06 was 0.18 eV off on average (13% of the gap). That passed our check. Against 9 measured levels in insulators, which are less surely assigned, HSE06 gave a value for 7, and was 0.54 eV off on average (8% of the insulator's calculated gap), mostly too low. That missed our marks, but beat predicting no change between like cases. Against 36 measured valence offsets at insulators, HSE06 was 0.73 eV off on average (36% of their size), mostly too low. That missed our marks, but beat predicting no change between like cases. HSE06's isotropic hyperfine couplings were a median of 22% from 9 measured ones. That missed our marks, but beat predicting no change between like cases. For amorphous Al₂O₃ on amorphous InGaZnO₄, the HSE06 barrier for holes from amorphous InGaZnO₄ into amorphous Al₂O₃, as a mean over its interfaces, is 1.21 eV (127%) under one laboratory's measurement, and has the opposite sign, so which side's band edge is the higher is probably wrong here."}], "members": [{"member": "25%: a vacancy of O, with amorphous InGa₃Zn₂O₈", "note": "In HSE06 these two charges are never the lowest together. In HSE06's charge +6 the passivant has left the vacancy's neighbours, and bonds only to O75, O112 and O266. The vacancy has itself moved or spread, so that charge's energies and levels include a rearrangement, which the bare defect's may lack. In HSE06's charge +5 the passivant has left the vacancy's neighbours, and bonds only to O75 and O112. That charge's energies and levels are those of the open vacancy with the passivant beside it. Bare: In charge +2 the atoms ended in different forms in HSE06 and r²SCAN, so part of their difference is one of structure. Bare: In HSE06's charge +2 the stack has rebonded well beyond the defect, and an atom over 5 Å away has moved by over 1 Å. Its energy and levels include that rearrangement. With the passivant: In HSE06 these atoms have left their sites in the clean stack, by up to 2.0 Å: in charge +6, O226; in charge +4, S271 and O75; in charge +3, +2 and +1, S271. The energies and levels of such a charge include that rearrangement. With the passivant: In charge +3 and +1 the atoms ended in different forms in HSE06 and r²SCAN, so part of their difference is one of structure. With the passivant: In HSE06 the far atoms' potential fits the model of charge +6 and +5 poorly, so its correction is less sure.", "HSE06": 0.93, "TASK": -0.51, "r²SCAN": 0.12}, {"member": "50%: a vacancy of O, with amorphous InGaZnO₄", "note": "In HSE06 these two charges are never the lowest together. In HSE06's charge +6 the passivant has left the vacancy's neighbours, and bonds only to O266, O85 and O112. That charge's energies and levels are those of the open vacancy with the passivant beside it. In HSE06's charge +4 and +3 the passivated vacancy has moved or spread, by the test that the bare one has. Such a charge's energies and levels include that rearrangement. Bare: In r²SCAN charge +2 lies 0.15 eV lower, by its relaxation alone, once the defect has moved to a site nearby, which isn't counted here. With the passivant: In HSE06 these atoms have left their sites in the clean stack, by up to 1.8 Å: in charge +6, O266; in charge +4 and +3, S271 and O266. The energies and levels of such a charge include that rearrangement. With the passivant: In HSE06's charge +6 the stack has rebonded well beyond the defect, and an atom over 5 Å away has moved by over 1 Å. Its energy and levels include that rearrangement. ", "HSE06": 1.6, "HISS": 2.02, "TASK": 0.79, "r²SCAN": 0.83}, {"member": "75%: a vacancy of O, with amorphous In₃GaZn₂O₈", "note": "In HSE06 these two charges are never the lowest together. In HSE06's charge +6 the passivant has left the vacancy's neighbours, and bonds only to O246, O85 and O193. That charge's energies and levels are those of the open vacancy with the passivant beside it. In HSE06's charge +5 the passivant has left the vacancy's neighbours, and bonds only to O85 and O246. That charge's energies and levels are those of the open vacancy with the passivant beside it. In HSE06's charge +4 the passivant has left the vacancy's neighbours, and bonds only to O85 and O112. That charge's energies and levels are those of the open vacancy with the passivant beside it. With the passivant: In HSE06 these atoms have left their sites in the clean stack, by up to 1.6 Å: in charge +6 and +5, Ga18; in charge +3 and +2, S271. The energies and levels of such a charge include that rearrangement. With the passivant: In charge +4 and +3 the atoms ended in different forms in HSE06 and r²SCAN, so part of their difference is one of structure. With the passivant: In HSE06's charge +6, +5 and +4 the stack has rebonded well beyond the defect, and an atom over 5 Å away has moved by over 1 Å. Its energy and levels include that rearrangement. With the passivant: In HSE06 the far atoms' potential fits the model of charge +6 and +3 poorly, so its correction is less sure.", "HSE06": 1.19, "HISS": 1.54, "TASK": 0.41, "r²SCAN": 0.49}]}, {"quantity": "the level +4/+2 with the passivant, in eV over the valence edge of the material that each member names", "methods_and_checks": [{"for": ["50%: a vacancy of O, with amorphous InGaZnO₄"], "about": "Plane-wave PAW DFT, with waves that fade out about a cutoff of 510 eV and end at 561, the one k-point (¼, ¼, ¼) and 0.01 eV of Gaussian smearing. The meta-GGA r²SCAN and the screened hybrid HSE06 each relaxed all the atoms, at a fixed lattice. The learned potential PET-MAD proposed the forms. Each defect is in its lowest held charge, and a group such as OH is whole unless a note says otherwise. A layer's band edges are calculated apart, in the same functional on a k-mesh, and lined up by the potential at its inner atoms. They are the bulk material's, and lack a thin layer's confinement, though a monolayer's are those of the lone sheet. A crystal's have r²SCAN's shift from spin–orbit coupling, which nothing else has, and a glass's lie in the tails of its bands. Against 10 measured activation energies of H₂'s reaction with dangling bonds and of the H's loss, with zero-point terms, HSE06 was 0.35 eV off on average (16% of their size). That missed our marks, but beat predicting no change between like cases. The others' mean misses were: HISS 0.36 eV (17%), r²SCAN 0.39 eV (18%). At the Si and Ge of a channel, its barriers counted from H₂ in the gas were on average 0.33 eV too low (21%), and its energies to free an H atom 0.48 eV too high (18%). Some of the measured barriers count from H₂ dissolved in the oxide, which could move that first error by 0.1 eV (6%) either way. Those are all in Si, SiGe, SiC or SiO₂, and no other material's, passivant's or step's energy was checked. r²SCAN's anharmonic X–H stretches were on average 2.6% from 12 measured ones, some of them on free surfaces. That failed our check, as it did no better between like cases than predicting no change. Against 10 measured levels of dangling bonds at Si and SiC under SiO₂, HSE06 was 0.58 eV off on average (28% of the gap). That failed our check, as it did no better between like cases than predicting no change. On Si its +1/0 levels were on average 0.31 eV too low (28%), and its 0/−1 levels 0.13 eV too high (12%). On SiC those of a C adatom over a second-layer C, which may not be the measured centre, were 2.01 eV too high (62%). Against 46 measured levels of main-group defects in bulk crystals, placed in the middle of such stacks' channels, HSE06 gave a value for 43, and was 0.13 eV off on average (7% of the gap). That missed our marks, but beat predicting no change between like cases. Against 24 measured levels of transition metals placed likewise, HSE06 was 0.18 eV off on average (13% of the gap). That passed our check. Against 9 measured levels in insulators, which are less surely assigned, HSE06 gave a value for 7, and was 0.54 eV off on average (8% of the insulator's calculated gap), mostly too low. That missed our marks, but beat predicting no change between like cases. Against 36 measured valence offsets at insulators, HSE06 was 0.73 eV off on average (36% of their size), mostly too low. That missed our marks, but beat predicting no change between like cases. HSE06's isotropic hyperfine couplings were a median of 22% from 9 measured ones. That missed our marks, but beat predicting no change between like cases. For amorphous Al₂O₃ on amorphous InGaZnO₄, the HSE06 barrier for holes from amorphous InGaZnO₄ into amorphous Al₂O₃, as a mean over its interfaces, is 1.21 eV (127%) under one laboratory's measurement, and has the opposite sign, so which side's band edge is the higher is probably wrong here."}, {"for": ["75%: a vacancy of O, with amorphous In₃GaZn₂O₈"], "about": "Plane-wave PAW DFT, with waves that fade out about a cutoff of 510 eV and end at 561, the one k-point (¼, ¼, ¼) and 0.01 eV of Gaussian smearing. The meta-GGA r²SCAN and the screened hybrid HSE06 each relaxed all the atoms, at a fixed lattice. The learned potential PET-MAD proposed the forms. Each defect is in its lowest held charge, and a group such as OH is whole unless a note says otherwise. A layer's band edges are calculated apart, in the same functional on a k-mesh, and lined up by the potential at its inner atoms. They are the bulk material's, and lack a thin layer's confinement, though a monolayer's are those of the lone sheet. A crystal's have r²SCAN's shift from spin–orbit coupling, which nothing else has, and a glass's lie in the tails of its bands. Against 10 measured activation energies of H₂'s reaction with dangling bonds and of the H's loss, with zero-point terms, HSE06 was 0.35 eV off on average (16% of their size). That missed our marks, but beat predicting no change between like cases. The others' mean misses were: HISS 0.36 eV (17%), r²SCAN 0.39 eV (18%). At the Si and Ge of a channel, its barriers counted from H₂ in the gas were on average 0.33 eV too low (21%), and its energies to free an H atom 0.48 eV too high (18%). Some of the measured barriers count from H₂ dissolved in the oxide, which could move that first error by 0.1 eV (6%) either way. Those are all in Si, SiGe, SiC or SiO₂, and no other material's, passivant's or step's energy was checked. r²SCAN's anharmonic X–H stretches were on average 2.6% from 12 measured ones, some of them on free surfaces. That failed our check, as it did no better between like cases than predicting no change. Against 10 measured levels of dangling bonds at Si and SiC under SiO₂, HSE06 was 0.58 eV off on average (28% of the gap). That failed our check, as it did no better between like cases than predicting no change. On Si its +1/0 levels were on average 0.31 eV too low (28%), and its 0/−1 levels 0.13 eV too high (12%). On SiC those of a C adatom over a second-layer C, which may not be the measured centre, were 2.01 eV too high (62%). Against 46 measured levels of main-group defects in bulk crystals, placed in the middle of such stacks' channels, HSE06 gave a value for 43, and was 0.13 eV off on average (7% of the gap). That missed our marks, but beat predicting no change between like cases. Against 24 measured levels of transition metals placed likewise, HSE06 was 0.18 eV off on average (13% of the gap). That passed our check. Against 9 measured levels in insulators, which are less surely assigned, HSE06 gave a value for 7, and was 0.54 eV off on average (8% of the insulator's calculated gap), mostly too low. That missed our marks, but beat predicting no change between like cases. Against 36 measured valence offsets at insulators, HSE06 was 0.73 eV off on average (36% of their size), mostly too low. That missed our marks, but beat predicting no change between like cases. HSE06's isotropic hyperfine couplings were a median of 22% from 9 measured ones. That missed our marks, but beat predicting no change between like cases."}], "members": [{"member": "50%: a vacancy of O, with amorphous InGaZnO₄", "note": "In HSE06's charge +6 the passivant has left the vacancy's neighbours, and bonds only to O266, O85 and O112. That charge's energies and levels are those of the open vacancy with the passivant beside it. In HSE06's charge +4 and +3 the passivated vacancy has moved or spread, by the test that the bare one has. Such a charge's energies and levels include that rearrangement. Bare: In r²SCAN charge +2 lies 0.15 eV lower, by its relaxation alone, once the defect has moved to a site nearby, which isn't counted here. With the passivant: In HSE06 these atoms have left their sites in the clean stack, by up to 1.8 Å: in charge +6, O266; in charge +4 and +3, S271 and O266. The energies and levels of such a charge include that rearrangement. With the passivant: In HSE06's charge +6 the stack has rebonded well beyond the defect, and an atom over 5 Å away has moved by over 1 Å. Its energy and levels include that rearrangement. ", "HSE06": 1.93, "HISS": 2.48, "TASK": 0.99, "r²SCAN": 0.96}, {"member": "75%: a vacancy of O, with amorphous In₃GaZn₂O₈", "note": "In HSE06's charge +6 the passivant has left the vacancy's neighbours, and bonds only to O246, O85 and O193. That charge's energies and levels are those of the open vacancy with the passivant beside it. In HSE06's charge +5 the passivant has left the vacancy's neighbours, and bonds only to O85 and O246. That charge's energies and levels are those of the open vacancy with the passivant beside it. In HSE06's charge +4 the passivant has left the vacancy's neighbours, and bonds only to O85 and O112. That charge's energies and levels are those of the open vacancy with the passivant beside it. With the passivant: In HSE06 these atoms have left their sites in the clean stack, by up to 1.6 Å: in charge +6 and +5, Ga18; in charge +3 and +2, S271. The energies and levels of such a charge include that rearrangement. With the passivant: In charge +4 and +3 the atoms ended in different forms in HSE06 and r²SCAN, so part of their difference is one of structure. With the passivant: In HSE06's charge +6, +5 and +4 the stack has rebonded well beyond the defect, and an atom over 5 Å away has moved by over 1 Å. Its energy and levels include that rearrangement. With the passivant: In HSE06 the far atoms' potential fits the model of charge +6 and +3 poorly, so its correction is less sure.", "HSE06": 1.62, "HISS": 2.17, "TASK": 0.58, "r²SCAN": 0.6}], "agreement": {"margin": 0.05, "HISS against HSE06": {"on_each_member's_sign": {"agree": 2, "disagree": 0}, "on_each_pair's_order": {"agree": 1, "disagree": 0}, "mean_difference": 0.55, "mean_absolute_difference_as_percent_of_the_mean_size": 31.0, "mean_absolute_difference_in_changes_between_members_as_percent_of_their_mean_size": 0.0}, "TASK against HSE06": {"on_each_member's_sign": {"agree": 2, "disagree": 0}, "on_each_pair's_order": {"agree": 1, "disagree": 0}, "mean_difference": -0.99, "mean_absolute_difference_as_percent_of_the_mean_size": 55.8, "mean_absolute_difference_in_changes_between_members_as_percent_of_their_mean_size": 32.3}, "r²SCAN against HSE06": {"on_each_member's_sign": {"agree": 2, "disagree": 0}, "on_each_pair's_order": {"agree": 1, "disagree": 0}, "mean_difference": -0.995, "mean_absolute_difference_as_percent_of_the_mean_size": 56.1, "mean_absolute_difference_in_changes_between_members_as_percent_of_their_mean_size": 16.1}}}]}